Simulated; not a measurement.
{"formula": "GaAlO3", "space_group": "R32", "property": "point defect", "of": {"defect": "Ga on Al's site"}, "method": {"name": "r²SCAN supercell at one k-point, searched from several starting structures in PBEsol, corrected for its size, and set against HSE06's band edges, with the energies of the states that are stable or nearly so from a larger supercell of 190 atoms", "program": "VASP 6.6.1, with our DFT code for the band edges and the permittivity, and pydefect 0.10.1 for the correction", "known_error": "This sort of defect wasn't checked systematically, but donors' levels deeper than 0.1 eV were 0.4 eV from measured ones on average, and anion vacancies' 0.6 eV; formation energies were 0.5 eV off for Schottky and Frenkel pairs, nearly all in halides, and a like calculation of neutral oxygen vacancies was 0.8 eV off; those tests had no larger supercell."}, "notes": ["Charges from +2 to −2 were calculated, in a supercell of 80 atoms whose images lie 9.8 Å apart. There, at one mean-value k-point, away from Γ, VASP relaxed 23 defect structures with PBEsol, and then, with r²SCAN, the best at each charge that the defect held. A relaxation stops, often at its first step in the second functional, once it is predicted to gain under 4 meV more in the first or 8 meV in the second, and that gain is counted. One that runs out of steps may have up to 50 meV left. The size correction (after Kumagai and Oba) uses a static permittivity of 10.7 to 14.9 by axis.", "O₂ is taken as no richer than at 1000 K and 1 bar, and all else is at 0 K.", "An electron that might trap itself beside it wasn't sought. Only the nearest neighbours are listed, so longer bonds may be left out. HSE06 often makes so wide a gap too narrow, by a few tenths of an eV or, in the widest, by over 2 eV, so levels may lie further from one edge or both than is given, and one just inside the true gap may be missed. The edges' error also passes into the formation energies of charged states, and of those with a shallow or localised carrier.", "The remaining notes are on the crystal's structure and ground state.", "The gap in r²SCAN is typically 20 to 30% too narrow, by our tests."], "caution": "Some of these results are doubtful; see the notes after them.", "structure": {"cell": {"a": 4.876, "c": 13.212}, "sites": [["Ga", "6c", 0, 0, 0.1043], ["Al", "6c", 0, 0, 0.3971], ["O", "9d", 0.3165, 0, 0], ["O", "9e", 0.7055, 0, 0.5]], "relaxed_in": "r²SCAN", "starting_structure": "an ordered model of a disordered alloy, made by putting other elements into a structure from the Materials Project or the Crystallography Open Database and relaxing it with the learned potential PET-OMat"}, "values": {"host_band_gap_eV": 6.02, "stable_charges": [0], "transition_levels": [], "formation_energy_with_fermi_level_at_valence_band_top_eV": {"0": 0.16}, "formation_energy_with_fermi_level_in_mid_gap_eV": 0.16, "growth_for_these_energies": {"favours_the_defect": "most", "chemical_potentials_from_elements_at_0_K_eV": {"Ga": -0.18, "Al": -3.23}, "in_equilibrium_with": ["the phases into which the crystal would decompose, in its place", "solid Ga₂O₃ from the Materials Project"]}}, "ground_state": {"method": "r²SCAN", "program": "our DFT code", "energy_above_hull_meV_per_atom": 20, "magnetic_order": "none"}, "notes_on_the_results": {"notes": ["Aligned by the mean electrostatic potential, HSE06's valence-band top lies 0.85 eV below r²SCAN's, and its conduction-band bottom 0.22 eV above r²SCAN's, whose gap is 4.96 eV with the supercell's settings. Unless it is said below, a deep level stays put while those edges move, so its depth changes by that edge's shift.", "With r²SCAN, VASP also relaxed the states that are stable or nearly so in a larger supercell, of 190 atoms whose images lie 13.0 Å apart, and corrected them likewise. That changed their energies by −0.02 eV at +1 with the hole trapped and 0.00 eV at 0. The results include those changes, while the structures, the relaxation that follows a capture and any other state's energy are the first cell's. Counting from the valence-band top, the first cell alone gave (+1/0) at 0.81 eV. Not all of that is settled.", "At a charge of 0, it has 6 O at 1.92 to 2.05 Å, where Al had 6 O at 1.87 to 1.98 Å. At a charge of +1 the defect has the localised hole. 71% of its orbital is on one O, with 6% on another O nearby. The first O's 2 bonds to Al, of 1.87 Å, lengthen by 0.05 Å, and its 2 bonds to Ga, of 2.07 Å, lengthen by between 0.20 and 0.24 Å.", "At a charge of +2 it or the atoms near it can rearrange, but the best such structure that was found misses being stable by 0.69 eV where it comes nearest: it has 6 O at 1.81 to 2.13 Å, where Al had 6 O at 1.87 to 1.98 Å, and lies 0.3 Å off the site, and 2 O atoms have moved 0.6 to 0.8 Å off their sites.", "These energies put the crystal 20 meV per atom above its competing phases of other formulas, which is within the functional's error, so it is taken as level with them, which narrows the chemical potentials' range or fixes them.", "The following capture's numbers are only for information, and aren't settled, since the energy of one of its two charges isn't. At a charge of +1 the defect can capture an electron from the conduction-band bottom, which frees 5.19 eV. The atoms then move, by 2.0 amu^½ Å in mass-weighted distance, and give 1.38 eV to phonons, so the emission peaks at 3.81 eV. Of that relaxation, 0.40 eV is the correction for the cell's size, mostly for the ions' polarisation beyond it. The motion and its forces are only those within the cell. By the forces that set off that motion, the phonons' mean energy is 64 meV, and so the Huang–Rhys factor is 22. That makes the band 0.70 eV wide at half its height in the cold, and 0.76 eV at 300 K. The two states' parabolas cross 2.6 eV up, which is the classical barrier to capture without light. Any error in HSE06's gap passes into these energies.", "A hole traps itself beside it by 0.83 eV, and in the perfect crystal by 0.76 eV, so the defect hardly binds it, and the energy and levels at a charge of +1 aren't counted.", "These numbers aren't settled, and are only for information. With the Fermi level at the valence-band top, the formation energy came out at 0.03 eV at a charge of +2 and −0.67 eV at +1. A localised carrier's energy is from an orbital of the distorted cell without it, and moves with its band edge from r²SCAN to HSE06. Counted from the valence-band top, the runs put the level (+1/0) at 0.83 eV."]}, "run_times": {"this_property": ["Our DFT code, r²SCAN single point (10 atoms, 100 k-points): 5 s on 4 vCPUs (AMD EPYC).", "Our DFT code, HSE06 single point with band energies (10 atoms, 4×4×4 k-mesh, bands at 3 k-points): 18 s on 16 vCPUs (AMD EPYC).", "Our DFT code, r²SCAN single point with band energies (10 atoms, 6×6×6 k-mesh, bands at 4 k-points): 8 s on 4 vCPUs (AMD EPYC).", "Our DFT code, r²SCAN DFPT Γ-point phonons, permittivity and Born charges with their ground state (10 atoms, 100 k-points, further k-points of its own for the field's response): 11 s on 16 vCPUs (AMD EPYC).", "pydefect, finite-size charge corrections, 29 runs: 2 to 4 s each on 4 vCPUs (AMD EPYC), summing to 80 s.", "Its runs, timed or not, include those on the perfect crystal, and any on an element, but not those behind its hull of competing phases."]}}